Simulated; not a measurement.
{"formula": "TiMo3Fe8", "space_group": "P3m1", "property": "relaxed structure and formation energy", "method": {"name": "r²SCAN", "program": "dft", "known_error": "On magnetic metals in our tests, it missed measured formation enthalpies by 0.08 eV per atom and volumes by 2% on average. Its competing phases and elements may have used any of our builds. Put on one zero, their energies agreed within 0.13 meV per atom in nine of ten, but about one magnetic run in fifty ended in another state."}, "notes": ["A learned potential took the relaxation's first steps, and DFT finished it. No distortion of lower symmetry was looked for, except any that an order of spins or orbitals brings, so the crystal may be unstable against one.", "The hull is built from a list of measured and predicted phases of these elements, in the same method. Most of those were relaxed by a learned potential and then loosely by DFT, which in a few left the potential's cell as it was.", "In our tests the cohesive energies of 22 transition metals missed by 0.4 eV per atom on average, and a compound carries its elements' errors in proportion.", "The states at the Fermi level are averaged over about 0.1 eV.", "A label such as Mo1 counts that element's sites, in the structure's order.", "The formation energy is relative to ω-Ti (lower in r²SCAN than its usual form), bcc Mo and ferromagnetic bcc Fe.", "Our list of phases has no other structure of this formula, so none was compared.", "r²SCAN puts the magnetic metals Cr, Fe and Co too low in energy beside many of their compounds, so one that has been made can seem unstable, most of all where that element is among its competing phases. In our tests, the formation energies of CoSb, Co₂P, Zr₂Co, HfCo₂, FeGe, FeSi and Cr₃Si lay about 0.1 to 0.2 eV per atom above measured ones, but those of Pt's alloys with Cr or Fe (CrPt₃, FePt, FePt₃ and Fe₃Pt) lay about as far below.", "r²SCAN can give a metal moments that are too large, or that the real one lacks, and can choose the wrong order."], "values": {"formation_energy_eV_per_atom": 0.073, "energy_above_hull_meV_per_atom": 130, "cohesive_energy_eV_per_atom": 4.84, "band_gap_eV": 0.0, "states_at_fermi_level_per_eV_per_atom": 0.71, "unenhanced_sommerfeld_coefficient_mJ_per_K2_per_mol_of_atoms": 1.66, "density_g_per_cm3": 8.26, "volume_Å3_per_atom": 13.1, "magnetic_order": "ferromagnetic", "kind_of_order_is_decided_in_this_method": true, "net_moment_μB_per_formula_unit": 20.44, "dimensions_of_bonding": 3, "is_polar": true, "nearest_neighbours_Å": {"Fe–Fe": 2.37, "Mo–Fe": 2.75, "Ti–Fe": 2.79}, "neighbours": {"Ti": "12 Fe (3 at 2.79, 3 at 2.82 and 6 at 2.83 Å) and 4 Mo (3 at 2.95 and 1 at 3.02 Å)", "Mo1": "12 Fe (3 at 2.75, 3 at 2.81 and 6 at 2.86 Å), 3 Mo at 2.92 Å and 1 Ti at 3.02 Å", "Mo2": "12 Fe (3 at 2.79, 3 at 2.82 and 6 at 2.83 Å) and 4 Mo (3 at 2.92 and 1 at 2.95 Å)", "Mo3": "12 Fe (6 at 2.81 and 6 at 2.82 Å), 1 Mo at 2.95 Å and 3 Ti at 2.95 Å", "Fe1": "6 Fe (3 at 2.41 and 3 at 2.42 Å) and 6 Mo (3 at 2.81 and 3 at 2.82 Å) [icosahedron]", "Fe2": "6 Fe (3 at 2.41 and 3 at 2.42 Å), 3 Ti at 2.82 Å and 3 Mo at 2.82 Å [icosahedron]", "Fe3": "6 Fe at 2.37 to 2.44 Å, 4 Mo (1 at 2.79, 1 at 2.82 and 2 at 2.86 Å) and 2 Ti at 2.83 Å [icosahedron]", "Fe4": "6 Fe at 2.37 to 2.44 Å, 5 Mo (1 at 2.75, 2 at 2.81 and 2 at 2.83 Å) and 1 Ti at 2.79 Å [icosahedron]"}, "lowest_mixture_of_other_formulas": [{"formula": "Fe", "share_of_atoms": 0.562}, {"formula": "TiMo8", "space_group": "I4/mmm", "share_of_atoms": 0.281, "formation_energy_eV_per_atom": -0.084, "structure_is_from": "OQMD"}, {"formula": "TiFe2", "space_group": "Fd-3m", "share_of_atoms": 0.156, "formation_energy_eV_per_atom": -0.218, "structure_is_by_analogy": true}], "energy_above_that_mixture_meV_per_atom": 130}, "structure": {"cell": {"a": 4.811, "c": 7.844}, "sites": [["Ti", "1a", 0, 0, 0], ["Mo", "1a", 0, 0, 0.3853], ["Mo", "1b", "1/3", "2/3", 0.4996], ["Mo", "1b", "1/3", "2/3", 0.8751], ["Fe", "1c", "2/3", "1/3", 0.4385], ["Fe", "1c", "2/3", "1/3", 0.9383], ["Fe", "3d", 0.4974, 0.5026, 0.1892], ["Fe", "3d", 0.8359, 0.1641, 0.6894]], "relaxed_in": "r²SCAN", "before_relaxation": {"source": "a calculated one from the Alexandria database", "space_group": "P3m1", "cell": {"a": 4.693, "c": 7.745}, "sites": [["Ti", "1a", 0, 0, 0], ["Mo", "1a", 0, 0, 0.3722], ["Mo", "1b", "1/3", "2/3", 0.4974], ["Mo", "1b", "1/3", "2/3", 0.8594], ["Fe", "1c", "2/3", "1/3", 0.4352], ["Fe", "1c", "2/3", "1/3", 0.935], ["Fe", "3d", 0.4963, 0.5037, 0.1827], ["Fe", "3d", 0.8368, 0.1632, 0.6853]]}}, "notes_on_the_results": {"notes": ["The TiFe₂ in the mixture lies 7 meV per atom below a measured form, which is in space group P6_3/mmc (COD 1539904)."]}, "run_times": {"relaxation_and_ground_state": ["The learned potential PET-OMat, first guess at the structure, which DFT may not use (12 atoms): 7 s on 4 vCPUs (AMD EPYC).", "r²SCAN single point (12 atoms, 75 k-points, spin-polarised): 44 s on 4 vCPUs (AMD EPYC).", "r²SCAN relaxation, 5 runs (spin-polarised): from 24 s (12 atoms, 320 k-points, 6 steps) to 57 s (24 atoms, 144 k-points, 6 steps) on 16 vCPUs (AMD EPYC), summing to 2.9 min.", "r²SCAN single point, 11 runs (12 atoms, light settings): from 18 s (243 k-points) to 33 s (243 k-points, spin-polarised) on 4 vCPUs, summing to 5.1 min.", "r²SCAN single point, 14 runs (spin-polarised): from 20 s to 47 s (both of those: 24 atoms, 144 k-points, light settings) on 16 vCPUs (AMD EPYC), summing to 6.5 min.", "r²SCAN single point with band energies (12 atoms, 800 k-points, bands at 190 k-points, spin-polarised): 55 s on 16 vCPUs (AMD EPYC).", "Together these used 3.2 vCPU-hours."]}}